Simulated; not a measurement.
{"material": "amorphous Al₂SiO₅", "defect": "Cl in place of O", "method": "These results are calculated by density functional theory, in the hybrid HSE06 unless a key names another functional. The film is modelled by 6 periodic cells, with no surface, which were chosen from 8 for a low energy, a wide gap and few dangling bonds. First the learned potential PET-MAD-S 1.6 quenched them from the melt at about 70 K/ps, with springs to keep hot anions from pairing. r²SCAN then aged each by keeping whichever of over 100 local disturbances lowered it, and r²SCAN+rVV10 relaxed it to zero stress. Plain r²SCAN then relaxed its atoms once more. Each site is a random O atom of a cell. The film only relaxes about the defect, and isn't melted or annealed with it, so an impurity that was there during growth may be bonded otherwise. Our plane-wave PAW DFT code relaxed each charge at fixed volume and spin, first in r²SCAN (500 eV) from distorted starts and from the neighbouring charges' structures, and then in HSE06 (450 eV) from the best of those, at the k-point (¼, ¼, ¼), with Γ too for the band edges. Spin–orbit coupling and zero-point motion are left out. Charged cells have Kumagai and Oba's correction, and vertical levels that of Gake et al., both in our own code, with the film's dielectric constants from perturbation theory in r²SCAN, at Γ in one to three of its cells.", "known_error": "In our tests, mostly on vacancies, H and main-group guests in oxides and nitrides, a site's thermodynamic level in HSE06 moved by 0.05 eV in VASP at the same structures (root mean square), by 0.2 in a cell four times as large, and by 0.2 with 60% more starts, which moved a mean of six sites by 0.1. Most hardly moved, and a few by 1 eV or more. Those starts moved HSE06's vertical levels by 0.4 eV, and formation energies in both HSE06 and r²SCAN by 0.2, apart from two sites in Si₃N₄. Where we compared them, HSE06's gaps of such cells lay from about 1.5 eV under measured ones (SiO₂ and AlN) to about 1 over (Nb₂O₅), so whether a level near an edge is in a real film's gap isn't settled.", "check_against_measurements": "In HSE06, eleven vertical levels in amorphous oxides were 0.9 eV from measured absorption, photoemission and detrapping energies (root mean square), which misses our bar of 0.6, though an absorption also has the attraction that these leave out. The error in a change was 1.2 eV, against 2.1 for predicting none. HSE06's thermodynamic levels in two silicate glasses failed against redox potentials in melts: under 80% of pairs were in order, and changes were worse than predicting none. A melt compensates each charge and these cells don't, and the errors follow the defect's charge, by about 1 eV for each unit.", "warnings": ["Some of these results are doubtful; see the notes after them."], "definitions": "A level is the Fermi level at which two relaxed charges are equal in energy, whatever barrier lies between them. A vertical level keeps the atoms of its first charge, and has no attraction between electron and hole. Each method's edges are its own highest filled and lowest empty levels of the same cell with nothing added. They can be tail states, and they and the film's own traps can lie on the miscoordinated atoms that a fast quench leaves. U is the level at which a charge gains an electron less that at which it loses one. It is given only at sites where every carrier is on or beside the defect, so its mean needn't be the difference of the mean levels. A carrier counts as spread if under about half of it lies in a sphere of 15 atoms' volume. So small a cell can't hold a shallow, hydrogen-like state. A state with no unpaired electron is spin-restricted. Each method has its own state of each charge, which is the lowest that it found, except that one with a spread carrier has to be 0.7 eV lower to count, and one with a carrier trapped elsewhere 0.5 eV. Charges that weren't tried can be lower, as the film itself can trap further carriers. A bond is any contact within 0.45 Å of the covalent radii's sum that no third atom bridges at over 80°. Formation energies have the Fermi level at the method's own valence edge, and exchange atoms with Cl₂ molecules and O₂ molecules. They leave out what the glass itself gained, where undoing the defect shows a gain. An atom's spin or share is that in its Voronoi cell.", "charges_tried": ["+1", "0", "−1"], "site": "5 of 6", "place_angstrom": [-0.74, 7.38, 10.05], "bonds_of_the_O_that_was_there_in_r2scan": "Al at 1.77, Al at 1.79, Al at 1.84 Å", "the_host_cells_atoms_by_number_of_bonds_in_r2scan": {"Al": {"4": 16, "5": 10, "6": 2}, "O": {"2": 27, "3": 42, "4": 1}, "Si": {"4": 12, "5": 2}}, "structure_before_relaxing_made_from_the_r2scan_host": {"lattice_angstrom": [[11.009, -0.311, -0.228], [-0.307, 11.011, 0.206], [-0.23, 0.211, 10.823]], "positions_angstrom": {"Al1": [6.0, 6.7, 10.81], "Al2": [8.06, 6.81, 1.91], "Al3": [0.37, 4.8, 1.29], "Al4": [4.64, 6.06, 7.25], "Al5": [0.9, 2.07, 6.9], "Al6": [4.63, 9.27, 8.98], "Al7": [7.12, 8.75, 8.77], "Al8": [1.11, 8.43, 4.56], "Al9": [6.62, 0.71, 7.56], "Al10": [6.3, 3.85, 6.67], "Al11": [0.59, 6.85, 8.9], "Al12": [0.05, 7.91, 0.75], "Al13": [3.4, 9.08, 6.55], "Al14": [-0.31, 6.62, 5.74], "Al15": [2.68, 6.53, 0.57], "Al16": [4.84, 7.39, 2.57], "Al17": [1.22, 1.0, 9.64], "Al18": [4.71, 1.25, 10.15], "Al19": [0.21, 3.63, 4.38], "Al20": [6.1, 2.86, 4.04], "Al21": [9.0, 5.83, 9.9], "Al22": [4.12, 9.52, 1.2], "Al23": [1.09, 2.27, 1.63], "Al24": [0.47, 10.27, 6.88], "Al25": [3.29, 3.5, 5.77], "Al26": [4.14, 1.19, 2.29], "Al27": [9.71, 8.65, 3.17], "Al28": [2.98, 5.96, 4.7], "O29": [5.08, 4.39, 8.02], "O30": [6.64, 10.28, 4.28], "O31": [3.37, 5.22, 1.55], "O32": [9.57, 10.31, 3.63], "O33": [1.33, 3.64, 0.29], "O34": [3.64, 7.84, 1.3], "O35": [0.73, 3.86, 2.71], "O36": [11.27, 4.82, 8.83], "O37": [3.42, 10.2, 7.92], "O38": [9.53, 7.81, 12.54], "O39": [7.59, 7.9, 7.38], "O40": [7.44, 3.87, 5.0], "O41": [5.1, 1.23, 8.37], "O42": [0.92, 9.38, 3.14], "O43": [0.21, 7.14, 7.27], "O44": [4.15, 7.03, 4.07], "O45": [3.03, 1.08, 9.53], "O46": [4.92, 1.11, 3.83], "O47": [6.05, 10.01, 8.21], "O48": [10.23, 1.93, 3.92], "O49": [1.41, 6.71, 4.77], "O50": [5.23, 3.67, 2.74], "O51": [3.39, 5.31, 6.29], "O52": [10.36, 1.86, 0.96], "O53": [8.44, 0.55, 7.99], "O54": [6.32, 5.76, 6.58], "O55": [4.77, 2.99, 10.34], "O56": [8.71, 6.09, 5.76], "O57": [4.83, 5.66, 10.19], "O58": [2.82, 4.45, 9.2], "O59": [7.4, 10.8, 1.78], "O60": [1.57, 0.4, 7.8], "O61": [1.4, 3.33, 5.67], "O62": [1.69, 9.21, 6.05], "O63": [8.33, 5.56, 3.1], "O64": [8.27, 5.51, 8.35], "O65": [9.5, 4.51, 11.1], "O66": [4.2, 7.79, 7.51], "O67": [3.07, 4.32, 4.02], "O68": [7.25, 2.01, 3.01], "O69": [2.05, 7.24, 9.79], "O70": [1.07, 2.61, 8.75], "O71": [1.05, 0.82, 2.86], "O72": [1.0, 6.44, 1.28], "O73": [7.39, 2.65, 7.45], "O74": [6.27, 0.85, 5.9], "O75": [1.58, 0.84, 0.61], "O76": [9.24, 2.78, 9.27], "O77": [4.27, 9.83, 5.28], "O78": [5.08, 3.29, 5.51], "O79": [5.79, 8.08, 9.75], "O80": [0.28, 11.6, 5.72], "O81": [7.87, 8.38, 2.93], "O82": [10.21, 4.68, 4.69], "O83": [-0.73, 11.54, 9.81], "O84": [3.08, 2.0, 6.83], "O85": [10.14, 2.19, 6.81], "O86": [8.45, 9.37, 9.63], "O87": [7.81, 2.2, 0.4], "O88": [6.2, 6.7, 1.74], "O89": [7.98, 6.28, 0.12], "O90": [10.38, 7.8, 4.56], "O91": [9.98, 9.68, 7.44], "O92": [5.42, 9.14, 2.36], "O93": [0.95, 9.41, 0.73], "O94": [3.01, 2.53, 2.1], "O95": [3.02, 10.62, 2.09], "O96": [5.51, 1.0, 1.14], "O97": [4.38, 10.29, 10.47], "Si98": [3.69, 4.0, 2.53], "Si99": [7.77, 6.37, 7.09], "Si100": [7.14, 1.33, 1.6], "Si101": [8.93, 2.17, 7.82], "Si102": [6.91, 9.68, 2.84], "Si103": [8.55, 4.94, 4.53], "Si104": [4.4, 4.27, 9.52], "Si105": [9.3, 10.37, 8.72], "Si106": [1.29, 10.52, 1.91], "Si107": [3.41, 0.83, 7.93], "Si108": [1.3, 4.02, 9.49], "Si109": [9.34, 2.64, 0.05], "Si110": [5.34, 10.96, 4.97], "Si111": [10.85, 0.48, 3.82], "Cl112": [-0.74, 7.38, 10.05]}}, "gap_in_hse06_ev": 5.68, "gap_in_r2scan_ev": 4.56, "levels": [{"charges": "+1/0", "above_valence_edge_in_hse06_ev": 5.08, "below_conduction_edge_in_hse06_ev": 0.6, "above_valence_edge_in_r2scan_ev": 4.19, "notes_on_hse06": ["Here a carrier lies mainly on the film's atoms beyond the defect's first neighbours at charge 0, in a trap that the film has anyway or that the defect made."]}, {"charges": "0/−1", "above_valence_edge_in_hse06_ev": 5.05, "below_conduction_edge_in_hse06_ev": 0.63, "above_valence_edge_in_r2scan_ev": 4.27, "notes_on_hse06": ["Here a carrier lies mainly on the film's atoms beyond the defect's first neighbours at charge 0 and −1, in a trap that the film has anyway or that the defect made."]}, {"charges": "+1/−1", "above_valence_edge_in_hse06_ev": 5.07, "below_conduction_edge_in_hse06_ev": 0.62, "above_valence_edge_in_r2scan_ev": 4.23, "notes_on_hse06": ["Here a carrier lies mainly on the film's atoms beyond the defect's first neighbours at charge −1, in a trap that the film has anyway or that the defect made."]}], "states_in_hse06": [{"charge": "+1", "unpaired_electrons": 0, "lowest_of_the_charges_tried_at_fermi_levels": "below 5.07 eV", "formation_energy_in_hse06_ev": 0.25, "formation_energy_in_r2scan_ev": 1.07, "correction_included_in_hse06_ev": 0.35, "bonds_of_the_added_Cl": "Al at 2.23, Al at 2.30, Al at 2.61 Å", "unpaired_electrons_tried_in_either_method": [0], "starts": {"HSE06": 1, "r²SCAN": 7}, "largest_force_ev_per_angstrom": 0.017, "relaxed_positions_of_atoms_that_moved_over_0.15_angstrom": {"Al11": [0.91, 6.71, 8.74], "Al12": [0.37, 8.09, 1.46], "Al21": [8.91, 5.66, 9.9], "Al27": [9.51, 8.56, 3.35], "O38": [9.54, 7.77, 12.7], "O42": [1.04, 9.13, 2.97], "O43": [0.42, 6.97, 7.16], "O69": [2.24, 7.15, 9.72], "O86": [8.35, 9.48, 9.61], "Cl112": [-0.78, 7.75, 9.91]}}, {"charge": "0", "unpaired_electrons": 1, "carriers": "some trapped elsewhere in the film", "formation_energy_in_hse06_ev": 5.33, "formation_energy_in_r2scan_ev": 5.25, "bonds_of_the_added_Cl": "Al at 2.24, Al at 2.29 Å", "atoms_with_most_spin": [{"atom": "Al13", "spin": 0.25, "from_the_added_atom_angstrom": 5.4, "bonds": "O at 1.71, O at 1.82, O at 1.84, O at 1.86 Å"}, {"atom": "Al8", "spin": 0.21, "from_the_added_atom_angstrom": 5.6, "bonds": "O at 1.79, O at 1.80, O at 1.81, O at 1.85 Å"}, {"atom": "Al28", "spin": 0.1, "from_the_added_atom_angstrom": 6.6, "bonds": "O at 1.71, O at 1.76, O at 1.79, O at 1.83 Å"}], "other_minima": [{"uncorrected_energy_over_this_in_hse06_ev": 0.54, "unpaired_electrons": 1}], "unpaired_electrons_tried_in_either_method": [1], "starts": {"HSE06": 4, "r²SCAN": 13}, "largest_force_ev_per_angstrom": 0.017, "relaxed_positions_of_atoms_that_moved_over_0.15_angstrom": {"Al8": [1.25, 8.36, 4.62], "Al11": [0.93, 6.73, 8.72], "Al12": [0.45, 8.11, 1.52], "Al13": [3.29, 8.99, 6.44], "Al14": [-0.24, 6.49, 5.61], "Al15": [2.82, 6.49, 0.52], "Al20": [6.07, 2.71, 4.11], "Al21": [9.02, 5.68, 9.84], "Al26": [4.27, 1.38, 2.27], "Al27": [9.58, 8.56, 3.36], "O36": [11.26, 4.88, 9.0], "O38": [9.6, 7.78, 12.69], "O42": [1.07, 9.14, 3.01], "O43": [0.45, 6.84, 7.12], "O44": [4.37, 6.8, 3.97], "O49": [1.32, 6.55, 4.55], "O50": [5.1, 3.35, 2.71], "O62": [1.52, 9.3, 6.11], "O69": [2.27, 7.15, 9.71], "O74": [6.37, 0.92, 5.82], "O86": [8.31, 9.52, 9.63], "O91": [9.87, 9.79, 7.46], "O93": [1.12, 9.49, 0.69], "Si106": [1.43, 10.6, 1.89], "Cl112": [-0.73, 7.83, 9.85]}}, {"charge": "−1", "unpaired_electrons": 0, "carriers": "some trapped elsewhere in the film", "lowest_of_the_charges_tried_at_fermi_levels": "above 5.07 eV", "formation_energy_in_hse06_ev": 10.38, "formation_energy_in_r2scan_ev": 9.52, "correction_included_in_hse06_ev": 0.37, "bonds_of_the_added_Cl": "Al at 2.25, Al at 2.28 Å", "trapped_pairs": [{"what": "a pair of electrons", "mainly_on": [{"atom": "Al13", "share": 0.22, "from_the_added_atom_angstrom": 5.4, "bonds": "O at 1.73, O at 1.85, O at 1.88, O at 2.01 Å"}, {"atom": "Al8", "share": 0.19, "from_the_added_atom_angstrom": 5.6, "bonds": "O at 1.81, O at 1.86, O at 1.86, O at 1.91 Å"}, {"atom": "Al28", "share": 0.16, "from_the_added_atom_angstrom": 6.5, "bonds": "O at 1.74, O at 1.81, O at 1.82, O at 2.00 Å"}]}], "unpaired_electrons_tried_in_either_method": [0, 2], "starts": {"HSE06": 1, "r²SCAN": 18}, "largest_force_ev_per_angstrom": 0.042, "relaxed_positions_of_atoms_that_moved_over_0.15_angstrom": {"Al1": [6.1, 6.71, 10.68], "Al6": [4.57, 9.24, 8.81], "Al8": [1.33, 8.29, 4.66], "Al11": [0.94, 6.73, 8.7], "Al12": [0.48, 8.11, 1.56], "Al13": [3.26, 8.87, 6.31], "Al14": [-0.23, 6.46, 5.57], "Al15": [2.83, 6.48, 0.51], "Al20": [6.05, 2.71, 4.12], "Al21": [9.09, 5.66, 9.81], "Al24": [0.33, 10.37, 6.91], "Al26": [4.27, 1.4, 2.28], "Al27": [9.63, 8.56, 3.37], "Al28": [3.02, 6.27, 4.76], "O36": [11.25, 4.9, 9.04], "O38": [9.61, 7.77, 12.68], "O42": [1.05, 9.13, 3.03], "O43": [0.44, 6.76, 7.1], "O44": [4.5, 6.62, 3.9], "O49": [1.25, 6.44, 4.47], "O50": [5.07, 3.33, 2.72], "O53": [8.36, 0.7, 8.07], "O62": [1.46, 9.31, 6.14], "O69": [2.27, 7.14, 9.7], "O74": [6.41, 0.94, 5.81], "O77": [4.33, 9.88, 5.42], "O82": [10.07, 4.57, 4.65], "O86": [8.29, 9.53, 9.64], "O88": [6.31, 6.77, 1.57], "O89": [8.08, 6.23, 0.03], "O91": [9.82, 9.84, 7.46], "O93": [1.15, 9.48, 0.71], "O95": [3.13, 10.73, 2.08], "Si105": [9.2, 10.51, 8.78], "Si106": [1.44, 10.59, 1.91], "Cl112": [-0.72, 7.85, 9.81]}}], "notes_on_the_results": {"warnings": ["HSE06 often shares a hole between two O in silica, as at five of our six sites of Al there, where spin resonance finds it on one."]}}